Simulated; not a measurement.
{"formula": "La2Mo2C3", "space_group": "C2/m", "property": "orbital make-up of the electronic states", "method": {"name": "r²SCAN, with Löwdin's projections of the states", "program": "our DFT code", "known_error": "In our tests on 61 crystals, our DFT code and VASP agreed within 0.05 eV on a centre and 1 point on a share nine times in ten, but another choice of orbitals often changes a share by 10 to 60% of itself, and typically moves a centre by 0.1 eV, or by 0.3 for an early metal's d and 0.7 for a metal's p."}, "notes": ["Our DFT code projects the states on free atoms' orbitals, made orthogonal by Löwdin's method, and our own script averages over energy, so counts and shares are approximate.", "A shell's centre is the mean energy of the middle 80% of its filled states, over all its element's atoms, and its marks are the means around their 10% and 90% points. Its count includes its share of the bonds, so a formally empty shell has one too.", "Energies are from the Fermi level, and states are counted down to −12 eV, or −17 for La 5d, Mo 4d and C 2p. A shell may have gaps between its marks, so its centre is a mean and needn't be a level. Weight in a distant band can pull a mark far out, and the centre too.", "Densities of states are of both spins, and are converged to about 5%, except beside narrow peaks and in dips. Those at the Fermi level are averaged over about 0.1 eV, so beside a steep edge they take in its tail.", "The rest of the states lies in shells that aren't named, such as most elements' outer s, or in no orbital, as between the atoms. Most metals' empty p shells aren't projected on, so their neighbours' counts and shares take in part of that weight.", "The d shell of La is wide enough to take in part of the neighbours' states, so its weight in the filled states and at the Fermi level can be too high.", "The f shell of La is empty in the free atom, so its count is mixed in from other states, and its weight in the filled states and at the Fermi level depends much on the projection."], "values": {"filled_shells": {"La 5d": {"electrons_per_atom": 2.1, "centre_eV": null, "lower_mark_eV": null, "upper_mark_eV": -0.4}, "La 4f": {"electrons_per_atom": 0.2, "centre_eV": -1.85, "lower_mark_eV": -6.1, "upper_mark_eV": -0.3}, "Mo 4d": {"electrons_per_atom": 4.9, "centre_eV": -2.87, "lower_mark_eV": null, "upper_mark_eV": -0.5}, "C 2p": {"electrons_per_atom": 3.1, "centre_eV": -3.17, "lower_mark_eV": -4.8, "upper_mark_eV": -1.5}}, "states_at_the_fermi_level_per_eV_per_atom": 0.32, "mean_states_per_eV_per_atom_in_ranges_from_the_fermi_level": {"−1.5 to 0 eV": 0.54, "−0.3 to 0 eV": 0.48, "0 to 0.3 eV": 0.42, "0 to 1.5 eV": 0.48}, "shares_at_the_fermi_level_percent": {"Mo 4d": 47, "La 5d": 23, "C 2p": 16, "La 4f": 6, "the rest": 8}, "states_at_the_fermi_level_per_eV_per_atom_of_its_element": {"La 5d": 0.27, "La 4f": 0.07, "Mo 4d": 0.53, "C 2p": 0.12}}, "structure": {"cell": {"a": 12.46, "b": 3.478, "c": 6.006, "beta": 117.24}, "sites": [["La", "4i", 0.397, 0, 0.1951], ["Mo", "4i", 0.1625, 0, 0.3183], ["C", "2a", 0, 0, 0], ["C", "4i", 0.2527, 0, 0.7196]], "relaxed_in": "r²SCAN", "starting_structure": "a calculated one, made by putting other elements into a structure from the Materials Project or the Crystallography Open Database and relaxing it with the learned potential PET-OMat"}, "ground_state": {"method": "r²SCAN", "program": "our DFT code", "energy_above_hull_meV_per_atom": 22, "magnetic_order": "none"}, "notes_on_the_results": {"notes": ["Part of La 5d lies far down, among the s bands, which pull its lower mark down to −9.2 eV, and can pull its centre too, which comes out at −2.68 eV, so neither is given as a value.", "Part of Mo 4d lies far down, among the s bands, which pull its lower mark down to −7.5 eV, so that isn't given as a value.", "Within 1.5 eV of the Fermi level the density of states, per eV and atom and averaged over about 0.1 eV, is highest (0.70) at −0.35 eV. It stays above half of that from −1.53 to −0.08 eV, which reaches beyond those 1.5 eV. Within 1.5 eV of the Fermi level it is lowest (0.32) at the Fermi level.", "The remaining notes are on the crystal's structure and ground state.", "The crystal lies 22 meV per atom above another structure of this formula, one built by analogy with a form of Pr₂Mo₂C₃, in space group P2_1/c."]}, "run_times": {"this_property": ["Our DFT code, r²SCAN single point with density of states (7 atoms, 847 k-points, 4,800-point k-mesh for the density of states): 41 s on 16 vCPUs (AMD EPYC)."]}}